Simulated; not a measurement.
{"formula": "BaNiPdO4", "space_group": "Imma", "property": "effective masses", "method": {"name": "r²SCAN+U without spin–orbit coupling or phonons, as the bare bands' conductivity masses, averaged over each edge's carriers at 300 K", "program": "The DFT code and BoltzTraP2 26.3.1"}, "notes": ["A carrier's mass is the harmonic mean over directions.", "The distance to the next band is the least at one k-point, among the states within 0.1 eV of the edge.", "A density-of-states mass is that of one band with both spins which would hold as many carriers.", "The moments are held in their order, which a real crystal may have lost at 300 K. Another order, even of nearly the same energy, can halve or double a heavy mass.", "These masses can depend strongly on the U, and with the same U two codes differed by a quarter in one of our tests. Real carriers in such a crystal may hop as small polarons, which are left out.", "Coordinates of k are in the reciprocal axes of the conventional cell.", "The remaining notes are on the crystal's structure and ground state.", "In our tests on oxides of divalent Mn or Ni, the gap in r²SCAN with a U was mostly too narrow, by up to 1.8 eV.", "r²SCAN+U can choose the wrong magnetic order, or give one to a crystal that really has none."], "caution": "Some of these results are doubtful; see the notes after them.", "structure": {"cell": {"a": 6.267, "b": 6.24, "c": 9.9}, "sites": [["Ba", "4e", 0, 0.25, 0.6343], ["Ni", "4c", 0.25, 0.25, 0.25], ["Pd", "4a", 0, 0, 0], ["O", "8h", 0, 0.0336, 0.2052], ["O", "8i", 0.2035, 0.25, 0.0264]], "relaxed_in": "r²SCAN+U (U = 2.4 eV on Ni)", "starting_structure": "a calculated one from the Alexandria database"}, "values": {"electron_mass_mₑ": 3.2, "electron_masses_by_direction_mₑ": {"along b": 2.6, "along c": 2.7, "along a": 5.5}, "electron_density_of_states_mass_mₑ": 2.4, "effective_density_of_conduction_states_at_300_K_per_cm3": 9.1e+19, "conduction_bottom_at": "zone-boundary point k = (0, 0, 1)", "distance_to_the_next_conduction_band_of_its_spin_eV": 0.06, "distance_to_the_conduction_bottom_of_the_other_spin_eV": 0.05, "hole_mass_mₑ": 1.6, "hole_masses_by_direction_mₑ": {"along a": 0.86, "along c": 2.1, "along b": 4.6}, "hole_density_of_states_mass_mₑ": 1.2, "effective_density_of_valence_states_at_300_K_per_cm3": 3.3e+19, "valence_top_at": "Γ", "distance_to_the_next_valence_band_of_its_spin_eV": 0.13, "distance_to_the_valence_top_of_the_other_spin_eV": 0.56}, "ground_state": {"method": "r²SCAN+U", "program": "dft", "energy_above_hull_meV_per_atom": 206, "magnetic_order": "ferromagnetic", "kind_of_order_is_decided_in_this_method": false}, "notes_on_the_results": {"notes": ["The gap of these bands, 0.92 eV, is well under HSE06's, 1.94, but HSE06 can overstate the gaps of such compounds, so either may be the nearer.", "The remaining notes are on the crystal's structure and ground state.", "The magnetic order is undecided, since the lowest states are too close to rank with confidence.", "The gap depends on the order: in r²SCAN+U and on the same k-points, another state, with opposed spins and no net moment, has a gap that is 0.21 eV wider."], "on_the_method": {"known_error": "We have no test on magnets or on bands as narrow as its electrons', whose masses depend strongly on the functional and the U, and whose real carriers often hop as small polarons."}}, "run_times": {"this_property": ["r²SCAN+U single point with band energies, 6 runs (14 atoms, 200 k-points, spin-polarised): from 17 s (bands at 44 k-points) to 45 s (bands at 320 k-points) on 16 vCPUs (AMD EPYC), summing to 3.2 min.", "BoltzTraP2, band interpolation and Boltzmann transport (14 atoms, 8 bands, 606 irreducible k-points): 29 s on 4 vCPUs (AMD EPYC).", "Together these used 53 vCPU-minutes."]}}